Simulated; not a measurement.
{"formula": "In3Ga8Sn", "space_group": "P3m1", "property": "Mössbauer parameters", "of": {"nucleus": "119Sn"}, "method": {"name": "r²SCAN", "program": "dft", "known_error": "In our tests its isomer shifts missed 27 measured ones by 0.12 mm/s on average, and its splittings were typically a quarter off, and too large for tin(II)."}, "notes": ["The parameters are for atoms at rest. Velocities are for the γ ray of 23.87 keV. The splitting has the sign of eQVzz, for the excited level's tabulated quadrupole moment Q of −132 mb (Stone, IAEA, INDC(NDS)-0833, 2021).", "The isomer shift is against CaSnO₃ or SnO₂, from the density at the nucleus by a straight line that is fitted to the measured shifts of 27 sites. How well it ranks similar crystals hasn't been tested.", "Spin–orbit coupling is left out, which can move the gradients at and beside In and Sn. In our tests it moved some heavy elements' by next to nothing, and Bi's in Bi₂Se₃ by over half.", "The remaining notes are on the crystal's structure and ground state.", "r²SCAN puts grey tin, the reference for Sn, about 0.1 eV per atom too far below white tin, the metal (against the real difference in Mehl et al., arXiv:2010.07168). So a metal's formation energy can be about 0.1 eV too high for each Sn atom, as our fit to measured intermetallics also finds, with a wide scatter. That changes its energy above the hull only where elemental Sn is a competing phase."], "structure": {"cell": {"a": 5.727, "c": 8.887}, "sites": [["In", "1a", 0, 0, 0], ["In", "1a", 0, 0, 0.3646], ["In", "1b", "1/3", "2/3", 0.484], ["Ga", "1c", "2/3", "1/3", 0.4297], ["Ga", "1c", "2/3", "1/3", 0.9273], ["Ga", "3d", 0.4944, 0.5056, 0.1748], ["Ga", "3d", 0.8392, 0.1608, 0.6791], ["Sn", "1b", "1/3", "2/3", 0.8448]], "relaxed_in": "r²SCAN", "starting_structure": "a calculated one from the Alexandria database"}, "values": {"sites": {"Sn": {"isomer_shift_mm_per_s": 3.03, "quadrupole_splitting_mm_per_s": 0.31, "Vzz_1e21_V_per_m2": -3.76, "asymmetry": 0, "Vzz_axis": "along c (towards a neighbouring In)"}}}, "ground_state": {"method": "r²SCAN", "program": "dft", "energy_above_hull_meV_per_atom": 141, "magnetic_order": "none"}, "notes_on_the_results": {"notes": ["At Sn, a coarser mesh of k-points changes the quadrupole splitting by 0.02 mm/s.", "By Löwdin's projections, Sn's valence shell holds 1.62 s and 2.02 p electrons, of which the p orbital along the axis of Vzz holds 0.71 electrons, and the two across it 0.66 each on average. These counts move charge from anions to cations, so they compare only between sites with like neighbours, and to about 0.03 electron. In our tests an imbalance of under 0.2 electron followed the gradient poorly. In a few test crystals an s electron was worth about +3.6 mm/s of shift, and a p electron −0.4."]}, "run_times": {"this_property": ["r²SCAN single point with electric field gradients (12 atoms, 847 k-points): 19 s on 16 vCPUs (AMD EPYC).", "r²SCAN single point with electric field gradients (12 atoms, 450 k-points): 45 s on 4 vCPUs (AMD EPYC).", "r²SCAN single point (12 atoms, 450 k-points): 50 s on 4 vCPUs (AMD EPYC).", "Together these used 11 vCPU-minutes."]}}